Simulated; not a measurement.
{"layers_of": "Cl", "formula": "Cl", "series": "Only the coverage changes.", "face": "δ-Ni₂Si(100)", "about": "Part of a network of reactions for the thermal atomic layer deposition of Ni2Si on itself. The slab was cut from the crystal at rev-vdW-DF2's lattice (a = 5.016, b = 3.715, c = 7.040 Å), and is 6.9 Å thick, with its lowest 44% of atoms held and Ni outermost. In rev-vdW-DF2 it had the lowest surface energy, by only 1 to 3%, of 57 endings of 9 low-index faces that aren't polar, each in its smallest cell, at chemical potentials midway between those of the film's equilibria with its two neighbouring solids. In rev-vdW-DF2's tests of this slab with Cl, CO and an adatom, a finer k-mesh than the energies' moved an energy of adsorption by up to 0.007 eV (0.5%), a wider cell (where the site was the same) by 0.009 eV (0.7%), and more held layers by 0.07 eV (5.0%), where the percentages are of those energies' mean size. The film is taken to be this form of the crystal, though it may grow in another, or be amorphous.", "method": "Plane-wave PAW DFT in our DFT code. rev-vdW-DF2 made the structures and vibrations, from starts that learned potentials proposed, and r²SCAN+rVV10, optB88-vdW and RPBE are single points on those structures. optB88-vdW is close kin to rev-vdW-DF2, so their agreement shows little. RPBE has no dispersion, so it binds large fragments too weakly, to the slab and to each other. A star marks what is adsorbed. Energies are electronic, with no zero-point energy unless they say so. PET-MAD ran with D3 dispersion. The slab is Ni48Si24, with its lowest 32 atoms held, in a cell of 1.05 nm² by 22.5 Å, with a dipole correction. Its k-mesh is 2×2 shifted for structures and 3×3 for energies, which are extrapolated from a Gaussian smearing of 0.2 eV. Each energy had a search for lower electronic states. rev-vdW-DF2's also tested for a magnet, and the other methods have spin only where it found one. Each layer is the lowest that was found with every copy whole and touching the slab, and with no atom of the slab over about 1.8 Å from its site. It has to repeat with the cell, so an order that doesn't fit is missed. Copies may not come within bonding distance, of about 1.25 single bonds, except by metal, Si or B atoms, or as bare P. Nothing here tests a layer against breaking up, or against a compound of the film.", "known_errors": ["Against 9 binding energies of H, O and small molecules on Ru, Rh and Ir, derived from measurements, the mean absolute error was 0.33 eV (29% of the mean size) in rev-vdW-DF2, 0.49 (43%) in r²SCAN+rVV10, 0.33 (29%) in optB88-vdW and 0.29 (25%) in RPBE. In rev-vdW-DF2, all of them were too strong. RPBE's error is mostly that of NH₃ and two alkanes, which it binds too weakly or not at all. In rev-vdW-DF2, 7 differences between them of over 0.2 eV (0.61 on average) were 25% off, and 100% had the right sign. So rev-vdW-DF2 missed our pass mark (0.2 eV and 25%, with differences under 50% off and 85% right in sign). Trends between faces are barely tested. No measured case had a halogen, a precursor or a large ligand, or was on Mo or a compound.", "Against the 7 densest layers seen in vacuum on Ru and Rh, the mean absolute error was 0.10 of a layer (17% of the mean size) in rev-vdW-DF2, 0.14 (23%) in r²SCAN+rVV10, 0.10 (17%) in optB88-vdW and 0.08 (14%) in RPBE. Ours end where one more molecule binds by under 30 kT, partly at assumed temperatures, and Cl's and Br's were 56% and 31% too dense in rev-vdW-DF2, though slow sticking may limit the measured ones. Against 2 measured falls of binding with coverage on Ru, the mean absolute error was 0.18 eV (41% of the mean size) in rev-vdW-DF2, 0.15 (34%) in r²SCAN+rVV10, 0.18 (40%) in optB88-vdW and 0.07 (16%) in RPBE. So rev-vdW-DF2 met our pass mark (20% in the layers, and 0.2 eV and 50% in the falls). No measured case was of a large ligand, or on Mo or a compound.", "For 42 random fragments and faces, a search twice as long from another seed differed by 0.010 eV a copy on average over 216 counts (4% of their mean change with coverage), and 0.24 at worst, where no atom of the slab had moved by over 0.8 Å. Where one had, it was 0.037 eV a copy on average over 69 counts (11% of their mean change with coverage), and 0.23 at worst.", "In 54 random cases with no spin in the narrower cells, VASP's r²SCAN+rVV10 gave the changes in a copy's mean energy with coverage within 0.011 eV of this program's on average (2.4% of their mean size), and 0.05 eV at worst."], "search": "At each count the learned potential PET-MAD began 64 to 80 relaxations, of ordered and random arrangements and of changes to the lowest. Another learned potential also ranked the lowest, with short anneals. DFT relaxed up to 4 of each count, and a lower one may exist.", "reaction": "½ Cl2(g) → Cl*", "how_to_read": "A further copy's energy is the mean for those added since the row before. Structures have z from the clean slab's highest atom. Only the last listed copy vibrates, with everything else still, and it needn't be a typical one.", "clean_face_in_rev-vdW-DF2": {"sides_Å": [[10.24, 0.0], [-0.55, 10.22]], "repeats_of_its_smallest_cell": 4, "work_function_eV": 4.95, "highest_atoms_Å": "Ni 7.19 0.84 -2.36; Ni 4.50 3.40 -2.36; Ni 9.34 8.51 -2.36; Ni 1.80 5.95 -2.36; Ni 5.19 6.83 -1.86; Ni 2.49 9.38 -1.86; Ni 7.89 4.27 -1.86; Ni 0.35 1.72 -1.85; Ni 6.86 8.59 -1.33; Ni 4.71 0.92 -1.33; Ni 9.55 6.03 -1.33; Ni 2.01 3.48 -1.33; Si 8.38 10.20 -0.63; Si 6.24 2.53 -0.63; Si 0.85 7.64 -0.63; Si 3.54 5.09 -0.63; Si 4.67 8.98 -0.65; Si 2.52 1.31 -0.65; Si 7.36 6.42 -0.64; Si -0.17 3.87 -0.65; Ni 3.08 7.30 -0.69; Ni 0.39 9.86 -0.69; Ni 5.78 4.75 -0.69; Ni 8.47 2.20 -0.69; Ni 6.74 0.36 0.00; Ni 4.04 2.91 0.00; Ni 8.88 8.02 0.00; Ni 1.34 5.47 0.00"}, "layers": [{"copies": 1, "per_nm²": 1.0, "each_further_copy_eV": {"rev-vdW-DF2": -2.15, "r²SCAN+rVV10": -2.38, "optB88-vdW": -2.14, "RPBE": -1.78, "range": "0.60 eV, 28% of their mean size (0.24 eV without RPBE)", "signs": "agree"}, "in_rev-vdW-DF2": {"copies_by_their_bonds": {"Cl to 2 Ni": 1}, "bonds_to_the_slab_Å": {"Cl–Ni": "2.29"}, "mean_bader_charge_e": -0.48, "work_function_eV": 5.23, "largest_move_of_a_slab_atom_Å": 0.43, "the_last_copy's_wavenumbers_cm-1": "81 167 221", "structure_Å": "Cl 7.43 9.19 1.66"}}, {"copies": 2, "per_nm²": 1.9, "each_further_copy_eV": {"rev-vdW-DF2": -2.09, "r²SCAN+rVV10": -2.33, "optB88-vdW": -2.06, "RPBE": -1.7, "range": "0.63 eV, 31% of their mean size (0.27 eV without RPBE)", "signs": "agree"}, "mean_of_all_copies_eV": {"rev-vdW-DF2": -2.12, "r²SCAN+rVV10": -2.35, "optB88-vdW": -2.1, "RPBE": -1.74}, "in_rev-vdW-DF2": {"copies_by_their_bonds": {"Cl to 2 Ni": 2}, "bonds_to_the_slab_Å": {"Cl–Ni": "2.29"}, "to_the_nearest_other_copy_Å": "7.04", "mean_bader_charge_e": -0.48, "work_function_eV": 5.47, "largest_move_of_a_slab_atom_Å": 0.4, "the_last_copy's_wavenumbers_cm-1": "79 166 218", "structure_Å": "Cl 2.60 4.10 1.66; Cl 7.45 9.21 1.66"}}, {"copies": 4, "per_nm²": 3.8, "each_further_copy_eV": {"rev-vdW-DF2": -1.9, "r²SCAN+rVV10": -2.06, "optB88-vdW": -1.89, "RPBE": -1.55, "range": "0.51 eV, 28% of their mean size (0.17 eV without RPBE)", "signs": "agree"}, "mean_of_all_copies_eV": {"rev-vdW-DF2": -2.01, "r²SCAN+rVV10": -2.21, "optB88-vdW": -2.0, "RPBE": -1.65}, "in_rev-vdW-DF2": {"copies_by_their_bonds": {"Cl to 2 Ni": 4}, "bonds_to_the_slab_Å": {"Cl–Ni": "2.23 to 2.28"}, "to_the_nearest_other_copy_Å": "3.71", "mean_bader_charge_e": -0.45, "work_function_eV": 5.83, "largest_move_of_a_slab_atom_Å": 0.32, "the_last_copy's_wavenumbers_cm-1": "82 148 265", "structure_Å": "Cl 2.44 6.62 1.64; Cl 7.83 1.51 1.64; Cl 5.13 4.07 1.64; Cl -0.26 9.18 1.64"}}, {"copies": 6, "per_nm²": 5.7, "each_further_copy_eV": {"rev-vdW-DF2": -1.83, "r²SCAN+rVV10": -2.08, "optB88-vdW": -1.83, "RPBE": -1.38, "range": "0.70 eV, 39% of their mean size (0.25 eV without RPBE)", "signs": "agree"}, "mean_of_all_copies_eV": {"rev-vdW-DF2": -1.95, "r²SCAN+rVV10": -2.16, "optB88-vdW": -1.94, "RPBE": -1.56}, "in_rev-vdW-DF2": {"copies_by_their_bonds": {"Cl to 2 Ni": 4, "Cl to 1 Ni and 1 Si": 2}, "bonds_to_the_slab_Å": {"Cl–Ni": "2.22 to 2.31", "Cl–Si": "2.23"}, "to_the_nearest_other_copy_Å": "3.52 to 3.71", "mean_bader_charge_e": -0.49, "work_function_eV": 5.86, "largest_move_of_a_slab_atom_Å": 0.36, "the_last_copy_is_bonded": "Cl to 2 Ni", "the_last_copy's_wavenumbers_cm-1": "79 154 264", "structure_Å": "Cl 5.14 4.05 1.60; Cl 5.04 9.35 1.54; Cl 2.42 6.63 1.60; Cl 8.01 1.69 1.65; Cl 7.72 6.81 1.54; Cl -0.09 9.36 1.65"}}, {"copies": 8, "per_nm²": 7.6, "each_further_copy_eV": {"rev-vdW-DF2": -1.82, "r²SCAN+rVV10": -2.09, "optB88-vdW": -1.82, "RPBE": -1.32, "range": "0.77 eV, 44% of their mean size (0.27 eV without RPBE)", "signs": "agree"}, "mean_of_all_copies_eV": {"rev-vdW-DF2": -1.92, "r²SCAN+rVV10": -2.15, "optB88-vdW": -1.91, "RPBE": -1.5}, "in_rev-vdW-DF2": {"copies_by_their_bonds": {"Cl to 2 Ni": 4, "Cl to 1 Ni and 1 Si": 4}, "bonds_to_the_slab_Å": {"Cl–Ni": "2.24 to 2.29", "Cl–Si": "2.23"}, "to_the_nearest_other_copy_Å": "3.50", "mean_bader_charge_e": -0.51, "work_function_eV": 5.88, "largest_move_of_a_slab_atom_Å": 0.38, "the_last_copy_is_bonded": "Cl to 1 Ni and 1 Si", "the_last_copy's_wavenumbers_cm-1": "86 172 267", "structure_Å": "Cl 2.60 6.80 1.60; Cl 5.04 9.37 1.52; Cl 0.19 4.26 1.52; Cl 5.30 4.24 1.60; Cl 7.99 1.69 1.60; Cl -0.10 9.35 1.60; Cl 7.73 6.81 1.52; Cl 2.89 1.70 1.52"}}, {"copies": 9, "per_nm²": 8.6, "each_further_copy_eV": {"rev-vdW-DF2": -0.55, "r²SCAN+rVV10": -0.66, "optB88-vdW": -0.64, "RPBE": 0.28, "range": "0.94 eV, 177% of their mean size (0.11 eV without RPBE)", "signs": "differ, but only by RPBE's"}, "mean_of_all_copies_eV": {"rev-vdW-DF2": -1.76, "r²SCAN+rVV10": -1.98, "optB88-vdW": -1.77, "RPBE": -1.3}, "in_rev-vdW-DF2": {"copies_by_their_bonds": {"Cl to 1 Ni and 1 Si": 5, "Cl to 2 Ni": 3, "Cl to 2 Ni and 1 Si": 1}, "bonds_to_the_slab_Å": {"Cl–Ni": "2.18 to 2.45", "Cl–Si": "2.20 to 2.67"}, "to_the_nearest_other_copy_Å": "3.13 to 3.45", "mean_bader_charge_e": -0.52, "work_function_eV": 5.82, "largest_move_of_a_slab_atom_Å": 0.45, "the_last_copy_is_bonded": "Cl to 2 Ni and 1 Si", "the_last_copy's_wavenumbers_cm-1": "105 179 203", "structure_Å": "Cl 4.82 9.41 1.49; Cl -0.36 6.56 1.57; Cl 1.84 0.43 1.27; Cl 9.30 3.09 1.29; Cl 6.51 5.80 1.26; Cl 5.63 2.53 1.72; Cl 2.85 6.98 1.53; Cl 2.37 3.82 1.60; Cl 8.61 -0.61 1.61"}}, {"copies": 10, "per_nm²": 9.6, "mean_of_all_copies_eV": {"rev-vdW-DF2": -1.6, "r²SCAN+rVV10": -1.82, "optB88-vdW": -1.61, "RPBE": -1.11}, "in_rev-vdW-DF2": {"copies_by_their_bonds": {"Cl to 1 Ni and 1 Si": 6, "Cl to 2 Ni": 4}, "bonds_to_the_slab_Å": {"Cl–Ni": "2.22 to 2.61", "Cl–Si": "2.14 to 2.25"}, "to_the_nearest_other_copy_Å": "3.13 to 3.20", "mean_bader_charge_e": -0.53, "work_function_eV": 5.83, "largest_move_of_a_slab_atom_Å": 1.01, "the_last_copy_is_bonded": "Cl to 2 Ni", "the_last_copy's_wavenumbers_cm-1": "132 220 250", "structure_Å": "Cl 4.63 9.78 1.34; Cl 6.60 5.71 1.21; Cl 8.67 1.70 1.58; Cl 1.75 0.60 1.21; Cl 3.27 6.81 1.58; Cl 10.03 4.67 1.34; Cl 5.69 2.66 1.50; Cl 2.72 3.59 1.96; Cl 0.29 7.77 1.50; Cl 7.56 8.71 1.96"}}, {"copies": 12, "per_nm²": 11.5, "mean_of_all_copies_eV": {"rev-vdW-DF2": -1.33, "r²SCAN+rVV10": -1.52, "optB88-vdW": -1.35, "RPBE": -0.81}, "in_rev-vdW-DF2": {"copies_by_their_bonds": {"Cl to 1 Ni and 1 Si": 5, "Cl to 1 Si": 2, "Cl to 2 Ni": 2, "Cl to 2 Ni and 1 Si": 1, "Cl to 3 Ni and 1 Si": 1, "Cl to 1 Ni": 1}, "bonds_to_the_slab_Å": {"Cl–Ni": "2.19 to 2.37", "Cl–Si": "2.08 to 2.38"}, "to_the_nearest_other_copy_Å": "2.92 to 3.28", "mean_bader_charge_e": -0.54, "work_function_eV": 6.03, "largest_move_of_a_slab_atom_Å": 1.34, "the_last_copy_is_bonded": "Cl to 1 Ni and 1 Si", "the_last_copy's_wavenumbers_cm-1": "171 235 305", "structure_Å": "Cl 6.16 2.64 2.41; Cl 0.01 10.12 1.60; Cl 2.60 2.03 1.51; Cl 6.88 9.87 2.03; Cl 8.94 7.21 1.96; Cl 1.75 7.38 1.12; Cl 4.00 5.05 1.44; Cl 3.59 9.60 2.11; Cl 5.34 7.69 0.19; Cl 9.23 2.85 1.13; Cl 0.91 4.72 2.34; Cl 7.07 5.32 0.75"}}, {"copies": 13, "per_nm²": 12.4, "mean_of_all_copies_eV": {"rev-vdW-DF2": -1.15, "r²SCAN+rVV10": -1.32, "optB88-vdW": -1.15, "RPBE": -0.61}, "in_rev-vdW-DF2": {"copies_by_their_bonds": {"Cl to 1 Ni and 1 Si": 4, "Cl to 2 Ni": 3, "Cl to 1 Ni": 3, "Cl to 2 Ni and 1 Si": 2, "Cl to 3 Ni and 1 Si": 1}, "bonds_to_the_slab_Å": {"Cl–Ni": "2.18 to 2.65", "Cl–Si": "2.11 to 2.31"}, "to_the_nearest_other_copy_Å": "2.77 to 3.14", "mean_bader_charge_e": -0.48, "work_function_eV": 6.5, "largest_move_of_a_slab_atom_Å": 1.59, "the_last_copy_is_bonded": "Cl to 2 Ni", "the_last_copy's_wavenumbers_cm-1": "171 216 310", "structure_Å": "Cl 6.26 6.21 1.18; Cl 3.95 8.36 1.29; Cl 0.20 9.63 1.49; Cl 5.90 3.30 1.26; Cl 1.40 6.64 1.16; Cl 9.07 4.62 0.25; Cl 3.65 5.00 2.64; Cl 3.11 1.36 1.42; Cl 0.85 3.29 2.17; Cl 8.56 1.77 1.55; Cl 9.01 6.93 2.26; Cl 5.84 0.60 2.40; Cl 7.24 9.04 1.54"}}, {"copies": 14, "per_nm²": 13.4, "mean_of_all_copies_eV": {"rev-vdW-DF2": -0.96, "r²SCAN+rVV10": -1.12, "optB88-vdW": -0.97, "RPBE": -0.41}, "in_rev-vdW-DF2": {"copies_by_their_bonds": {"Cl to 1 Ni and 1 Si": 4, "Cl to 1 Ni": 3, "Cl to 2 Ni": 2, "Cl to 2 Ni and 1 Si": 2, "Cl to 3 Ni and 1 Si": 1, "Cl to 1 Si": 1, "Cl to 3 Ni": 1}, "bonds_to_the_slab_Å": {"Cl–Ni": "2.15 to 2.42", "Cl–Si": "2.05 to 2.63"}, "to_the_nearest_other_copy_Å": "2.73 to 3.08", "mean_bader_charge_e": -0.48, "work_function_eV": 6.58, "largest_move_of_a_slab_atom_Å": 1.41, "the_last_copy_is_bonded": "Cl to 3 Ni", "the_last_copy's_wavenumbers_cm-1": "170 246 298", "structure_Å": "Cl 6.50 5.71 1.04; Cl 4.26 8.06 1.35; Cl 0.16 9.37 1.59; Cl 6.03 2.78 1.69; Cl 1.58 6.86 1.38; Cl 9.08 4.00 0.65; Cl 1.25 1.93 0.10; Cl 3.91 4.71 2.36; Cl 3.28 0.83 2.15; Cl 1.07 3.74 2.58; Cl 8.75 1.12 1.09; Cl 9.09 6.65 2.27; Cl 6.25 0.07 2.70; Cl 7.23 8.59 1.21"}}], "denser_layers": "The search stopped once further copies bound over 3.5 eV more weakly than a lone one on PET-MAD. Beyond 13 in the cell further copies bind over 3.5 eV more weakly than a lone one in rev-vdW-DF2, so those rows are forced packings. A real layer may saturate well before that, or take up more by rebuilding the face further.", "lower_structures": ["In rev-vdW-DF2, with 12 in the cell, a start in which one of the slab's atoms left its site ended 0.30 eV a cell lower, so that layer is at best metastable.", "In rev-vdW-DF2, with 13 in the cell, a start in which one of the slab's atoms left its site ended 1.67 eV a cell lower, so that layer is at best metastable."], "whether_the_methods_agree_on_further_copies": {"margin_eV": 0.05, "on_each_member's_sign": {"agree": 5, "disagree": 1}, "on_each_pair's_order": {"agree": 12, "disagree": 0, "too_close_to_tell": 3}}, "doubts": ["Some of these results are doubtful; see the notes after them."], "notes_on_the_results": {"doubts": ["With 10, 12, 13, 14 in the cell, atoms of the slab move by up to 1.6 Å, which the listed structures don't show. So those energies include a lifting of atoms or a rebuilding of the face, which wasn't searched for itself. They can lie several eV a cell above the lowest, so no further copy's energy is listed between such a row and the next."]}, "run_times": ["a search for a fragment's layers with the learned potential PET-MAD (86 atoms): 2,637 s on 16 vCPUs (AMD EPYC).", "anneals by molecular dynamics, and relaxations with a learned potential, and not DFT, 10 runs (73 to 86 atoms): 63 to 113 s each on one shared H100.", "relaxations with a learned potential, and not DFT, 10 runs (73 to 86 atoms): 1 to 4 s each on one shared H100.", "rev-vdW-DF2 relaxation of a slab in our DFT code, 42 runs (72 to 86 atoms): 23 to 416 s each on 16 vCPUs (AMD EPYC, Intel Xeon).", "rev-vdW-DF2 single point on a slab in our DFT code, with a search for lower electronic states, 12 runs (72 to 86 atoms): 21 to 404 s each on 16 vCPUs (AMD EPYC, Intel Xeon).", "r²SCAN+rVV10 single point on a slab in our DFT code, with a search for lower electronic states, 11 runs (72 to 86 atoms): 89 to 213 s each on 16 vCPUs (AMD EPYC).", "optB88-vdW single point on a slab in our DFT code, with a search for lower electronic states, 11 runs (72 to 86 atoms): 32 to 122 s each on 16 vCPUs (AMD EPYC, Intel Xeon).", "RPBE single point on a slab in our DFT code, with a search for lower electronic states, 11 runs (72 to 86 atoms): 26 to 63 s each on 16 vCPUs (AMD EPYC).", "rev-vdW-DF2 force constants of an adsorbate by finite differences in our DFT code, 10 runs (73 to 86 atoms): 70 to 153 s each on 16 vCPUs (AMD EPYC)."]}